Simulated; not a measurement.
{"formula": "CaTeO3", "space_group": "P2_1", "property": "electronic permittivity and Born charges", "method": {"name": "HSE06 perturbation theory, with the ions held, on the structure from r²SCAN", "program": "dft", "known_error": "In our tests of HSE06 on 19 crystals without moments, the electronic permittivity was typically 2% from the measured one, and at worst 35% too low."}, "notes": ["The indices and the reflectance, at normal incidence, hold well below the gap and above the vibrations, and the polarisability is by Clausius and Mossotti's relation. A single permittivity is a mean over directions, and the single index and the reflectance follow from the mean electronic permittivity. The principal indices are listed lowest first, and the birefringence is their spread.", "Tensors have x along a and y in the plane of a and b, and a Born tensor is that of the atom at its site's listed position, with a row for each direction of the field. An element's sites are numbered in the structure's order.", "The structure's stability wasn't tested in HSE06.", "The values leave out spin–orbit coupling.", "The remaining notes are on the crystal's structure and ground state.", "A real form can lie above another if it is made at high pressure or temperature. DFT can also misrank two forms, as r²SCAN puts rutile above anatase, and hcp Co above bcc.", "The gap in r²SCAN is typically 20 to 30% too narrow, by our tests."], "caution": "The crystal's structure or ground state is in some doubt; see the notes after the results.", "values": {"electronic_permittivity": 3.14, "refractive_index": 1.77, "principal_refractive_indices": [1.73, 1.784, 1.8], "birefringence": 0.07, "reflectance_below_the_gap": 0.077, "electronic_polarisability_Å3_per_formula_unit": 8.54, "electronic_permittivity_tensor": [[3.02, 0, -0.07], [0, 3.24, 0], [-0.07, 0, 3.15]], "born_charges_e": [{"site": "Ca1", "mean": 2.39, "tensor": [[2.3, 0.09, -0.03], [-0.02, 2.35, 0], [0.48, -0.21, 2.53]]}, {"site": "Ca2", "mean": 2.56, "tensor": [[2.64, 0.14, 0.05], [-0.09, 2.54, 0.17], [-0.22, 0.05, 2.49]]}, {"site": "Ca3", "mean": 2.58, "tensor": [[2.28, -0.17, -0.13], [0.01, 2.92, 0.08], [-0.22, -0.2, 2.53]]}, {"site": "Te1", "mean": 2.97, "tensor": [[2.39, 0.06, -0.71], [0.17, 3.56, 0.45], [-0.47, 0.79, 2.97]]}, {"site": "Te2", "mean": 2.54, "tensor": [[2.22, -0.01, -0.51], [-0.06, 2.6, 0.18], [-0.7, -0.04, 2.81]]}, {"site": "Te3", "mean": 2.82, "tensor": [[2.43, -0.3, 0.45], [-0.21, 2.93, -0.26], [0.32, -0.28, 3.09]]}, {"site": "O1", "mean": -1.76, "tensor": [[-2.26, -0.32, 0.35], [-0.52, -1.56, -0.03], [0.63, 0.02, -1.46]]}, {"site": "O2", "mean": -1.65, "tensor": [[-1.81, -0.44, 0.13], [-0.58, -1.76, -0.12], [-0.18, -0.22, -1.37]]}, {"site": "O3", "mean": -1.77, "tensor": [[-1.26, -0.01, 0.13], [0.31, -2.11, 0.61], [-0.22, 0.22, -1.95]]}, {"site": "O4", "mean": -1.73, "tensor": [[-1.7, 0.43, 0.01], [1.06, -2.09, -0.07], [0.35, -0.22, -1.41]]}, {"site": "O5", "mean": -1.74, "tensor": [[-1.68, -0.37, -0.01], [-0.88, -1.95, 0.21], [0.46, 0.47, -1.58]]}, {"site": "O6", "mean": -1.83, "tensor": [[-1.25, 0.43, 0.46], [0.02, -2.21, -0.94], [0, -0.65, -2.03]]}, {"site": "O7", "mean": -1.81, "tensor": [[-1.54, 0.47, 0.23], [0.79, -2.42, -0.46], [0.15, -0.16, -1.47]]}, {"site": "O8", "mean": -1.82, "tensor": [[-1.13, 0.19, 0.39], [0.2, -1.45, -0.45], [-0.15, -0.48, -2.9]]}, {"site": "O9", "mean": -1.74, "tensor": [[-1.62, 0.22, -0.82], [0.02, -1.34, 0.38], [-0.23, 0.29, -2.25]]}]}, "structure": {"cell": {"a": 8.517, "b": 5.684, "c": 11.34, "beta": 110.09}, "sites": [["Ca", "2a", 0.0021, 0, 0.132], ["Ca", "2a", 0.0216, 0.9279, 0.6171], ["Ca", "2a", 0.297, 0.9829, 0.9474], ["Te", "2a", 0.2542, 0.4926, 0.1704], ["Te", "2a", 0.3069, 0.9059, 0.4728], ["Te", "2a", 0.3304, 0.4217, 0.7529], ["O", "2a", 0.0749, 0.395, 0.217], ["O", "2a", 0.1527, 0.2334, 0.7575], ["O", "2a", 0.1531, 0.726, 0.0513], ["O", "2a", 0.1719, 0.1454, 0.4952], ["O", "2a", 0.1821, 0.6733, 0.5157], ["O", "2a", 0.2061, 0.2572, 0.0474], ["O", "2a", 0.2372, 0.6952, 0.7944], ["O", "2a", 0.2397, 0.8764, 0.2997], ["O", "2a", 0.4701, 0.3127, 0.9104]], "relaxed_in": "r²SCAN", "starting_structure": "a calculated one from the Materials Project"}, "ground_state": {"method": "r²SCAN", "program": "dft", "energy_above_hull_meV_per_atom": 16, "magnetic_order": "none"}, "notes_on_the_results": {"notes": ["The remaining notes are on the crystal's structure and ground state.", "The crystal lies 16 meV per atom above another structure of this formula, in space group P4_3."]}, "run_times": {"this_property": ["HSE06 single point (30 atoms, 9 k-points): 28 s on 16 vCPUs (AMD EPYC).", "HSE06 DFPT permittivity and Born charges with their ground state (30 atoms, 9 k-points, further k-points of its own for the field's response): 94 s on 32 vCPUs (AMD EPYC).", "Together these used 58 vCPU-minutes."]}}